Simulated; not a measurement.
{"formula": "HfZr4O", "space_group": "C2/c", "property": "plasma frequency and Fermi velocity", "method": {"name": "r²SCAN", "program": "The DFT code and BoltzTraP2 26.3.1", "known_error": "In our tests on 28 metals, its plasma frequencies missed the measured ones by 13% in the median and were mostly too high, most of all in the magnets Fe and FeSn, at 1.7 and 2.6 times the measured."}, "notes": ["BoltzTraP2 interpolated the bands from 1814 irreducible k-points. The sums over the Fermi surface are at 300 K, without spin–orbit coupling. The plasma frequency is Drude's, unscreened. All electrons are taken to have one mean free path λ, which isn't calculated. Correlations that make electrons heavier are left out."], "structure": {"cell": {"a": 14.233, "b": 5.654, "c": 6.08, "beta": 104.61}, "sites": [["Hf", "4e", 0, 0.0855, 0.25], ["Zr", "8f", 0.0995, 0.4111, 0.9483], ["Zr", "8f", 0.2021, 0.0786, 0.6532], ["O", "4c", 0.25, 0.25, 0]], "relaxed_in": "r²SCAN", "starting_structure": "a calculated one from the Alexandria database"}, "values": {"plasma_frequency_eV": 2.13, "rms_fermi_velocity_1e5_m_per_s": 2.63, "resistivity_times_mean_free_path_1e-16_ohm_m2": 30.7, "lowest_plasma_frequency_eV": 1.81, "highest_plasma_frequency_eV": 2.59, "resistivity_times_mean_free_path_along_best_axis_1e-16_ohm_m2": 21.4, "resistivity_times_mean_free_path_along_worst_axis_1e-16_ohm_m2": 41.7}, "ground_state": {"method": "r²SCAN", "program": "dft", "energy_above_hull_meV_per_atom": 24, "magnetic_order": "none"}, "notes_on_the_results": {"notes": ["The plasma frequency is 2.59 eV at 20° from [10−1], 1.91 at 25° from [101] and 1.81 along b, with a root mean square of 2.13. On their own k-mesh, these sums have 0.49 states per eV and atom at the Fermi level.", "The resistivity times λ is 21.4 × 10⁻¹⁶ Ω m² at 15° from [10−1], 37.1 at 29° from [101] and 41.7 along b, with a harmonic mean of 30.7."]}, "run_times": {"this_property": ["r²SCAN single point with band energies, 8 runs (12 atoms, 243 k-points): from 18 s (bands at 237 k-points) to 61 s (bands at 907 k-points) on 16 vCPUs (AMD EPYC), summing to 4.9 min.", "BoltzTraP2, band interpolation and Boltzmann transport, 4 runs (12 atoms, 8 bands): from 4 s (104 irreducible k-points) to 18 s (1,814 irreducible k-points) on 4 vCPUs (AMD EPYC), summing to 32 s.", "Together these used 81 vCPU-minutes."]}}